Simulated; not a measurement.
{"material": "amorphous Lu₂O₃ on GaN", "family": "amorphous insulators on GaN and silicon carbide", "design": {"channel": "GaN", "host": "Lu", "guest": null, "share": 0.3, "nitrogen": 0}, "what": "one periodic stack of amorphous Lu₂O₃ and GaN(0001), with two interfaces", "formula": "Ga120Lu42H18N120O72", "method": "Quenched from the melt with the learned potential PET-MAD, and partly relaxed in r²SCAN with the channel's inner planes held. The barriers use this stack's line-up, HSE06 edges for the channel, and dielectric-dependent PBE0 edges for the vibrating glass. The channel is two mirrored halves, whose backs are capped with hydrogen and face each other across a gap.", "check_against_measurements": {"summary": "Barriers for holes were compared with 18 photoemission values from three groups, mostly of simple oxides on GaN. A change of insulator within one group's values was 0.63 eV off, against 1.03 eV for predicting no change, but among the metal oxides alone it was hardly better than predicting no change. Barriers for electrons failed the same check (1.6 eV off, no better than no change), and oxynitrides, the interface's own dipole and the other properties are unchecked.", "properties": {"barrier for holes": {"bar": "missed, with an error in a change of 0.63 eV, where 0.5 was allowed and predicting no change gives 1.03", "least_change_taken_as_resolved": "0.65 eV"}}, "failed": {"barrier for electrons": "an error in a change of 1.63 eV, against a bar of 0.50 and 1.60 for predicting no change"}}, "known_limit": "Against 12 measured cases on GaN and SiC, ten of this method's conduction edges were within about 0.8 eV, as often high as low. MgO's was about 3 eV too low, and that of an oxide of Al and Ti 1.5 eV too high. So a change in the barrier for electrons between insulators was no better than predicting none.", "caveats": ["By our own rule, a cell is partly crystallised if its cations' strongest Bragg peak is over half a perfect crystal's. Glassy ones have 0.15 to 0.4 of it, and some lie between.", "The hybrid's gaps of these glasses can miss those of real films by about 2 eV either way. Silica's is 9.9 eV against a measured 8.9 (Afanas'ev and Stesmans, 2000), and MgO's barriers on GaN are 2.3 eV for holes and 0.1 for electrons, against a measured 1.2 and 2.8 (Supardan and colleagues, 2019)."], "quench_ps": 13.8, "partly_crystallised": false, "strongest_bragg_peak_of_the_cations": 0.362, "barriers_ev": {"electrons": 2.499, "holes": -0.159}, "r2scan_gap_at_one_k_point_ev": 1.388, "largest_force_left_ev_angstrom": 0.126, "structure_from_learned_potential": {"lattice_angstrom": [[9.567, 5.524, 0.0], [-9.567, 5.524, 0.0], [0.0, 0.0, 47.476]], "sites_fractional": [["Ga", 0.0029, 0.5041, 0.584], ["Ga", 0.1665, 0.8375, 0.5916], ["Ga", 0.9999, 0.0024, 0.5827], ["Ga", 0.1734, 0.3421, 0.5939], ["Ga", 0.3343, 0.6739, 0.5914], ["Ga", 0.3334, 0.1672, 0.5901], ["Ga", 0.5016, 0.5096, 0.5893], ["Ga", 0.6691, 0.8359, 0.5901], ["Ga", 0.4979, 0.0007, 0.5937], ["Ga", 0.671, 0.3353, 0.5917], ["Ga", 0.8325, 0.6702, 0.5924], ["Ga", 0.8323, 0.1691, 0.5934], ["N", 0.1665, 0.6725, 0.5767], ["N", 0.3339, 0.0007, 0.5774], ["N", 0.1673, 0.1726, 0.5778], ["N", 0.3322, 0.5042, 0.5771], ["N", 0.5027, 0.8385, 0.5777], ["N", 0.5031, 0.3384, 0.5784], ["N", 0.6706, 0.6708, 0.5765], ["N", 0.8351, 0.0072, 0.5768], ["N", 0.6667, 0.1672, 0.5786], ["N", 0.8349, 0.5041, 0.5777], ["N", 0.9985, 0.8342, 0.5769], ["N", 0.002, 0.3348, 0.5789], ["Ga", 0.1687, 0.669, 0.5353], ["Ga", 0.3343, 0.9999, 0.5365], ["Ga", 0.169, 0.1696, 0.5356], ["Ga", 0.333, 0.5007, 0.5363], ["Ga", 0.5002, 0.8345, 0.5367], ["Ga", 0.5009, 0.3343, 0.5366], ["Ga", 0.6673, 0.6673, 0.5358], ["Ga", 0.8313, 0.0008, 0.5353], ["Ga", 0.6659, 0.1659, 0.5371], ["Ga", 0.8316, 0.5003, 0.5357], ["Ga", 0.9998, 0.8312, 0.5354], ["Ga", 0.0002, 0.3313, 0.5363], ["N", 0.0, 0.5, 0.5228], ["N", 0.1667, 0.8333, 0.5228], ["N", 0.0, 0.0, 0.5228], ["N", 0.1667, 0.3333, 0.5228], ["N", 0.3333, 0.6667, 0.5228], ["N", 0.3333, 0.1667, 0.5228], ["N", 0.5, 0.5, 0.5228], ["N", 0.6667, 0.8333, 0.5228], ["N", 0.5, 0.0, 0.5228], ["N", 0.6667, 0.3333, 0.5228], ["N", 0.8333, 0.6667, 0.5228], ["N", 0.8333, 0.1667, 0.5228], ["Ga", 0.0, 0.5, 0.4816], ["Ga", 0.1667, 0.8333, 0.4816], ["Ga", 0.0, 0.0, 0.4816], ["Ga", 0.1667, 0.3333, 0.4816], ["Ga", 0.3333, 0.6667, 0.4816], ["Ga", 0.3333, 0.1667, 0.4816], ["Ga", 0.5, 0.5, 0.4816], ["Ga", 0.6667, 0.8333, 0.4816], ["Ga", 0.5, 0.0, 0.4816], ["Ga", 0.6667, 0.3333, 0.4816], ["Ga", 0.8333, 0.6667, 0.4816], ["Ga", 0.8333, 0.1667, 0.4816], ["N", 0.1667, 0.6667, 0.4681], ["N", 0.3333, 1.0, 0.4681], ["N", 0.1667, 0.1667, 0.4681], ["N", 0.3333, 0.5, 0.4681], ["N", 0.5, 0.8333, 0.4681], ["N", 0.5, 0.3333, 0.4681], ["N", 0.6667, 0.6667, 0.4681], ["N", 0.8333, 1.0, 0.4681], ["N", 0.6667, 0.1667, 0.4681], ["N", 0.8333, 0.5, 0.4681], ["N", 0.0, 0.8333, 0.4681], ["N", 1.0, 0.3333, 0.4681], ["Ga", 0.1667, 0.6667, 0.4269], ["Ga", 0.3333, 1.0, 0.4269], ["Ga", 0.1667, 0.1667, 0.4269], ["Ga", 0.3333, 0.5, 0.4269], ["Ga", 0.5, 0.8333, 0.4269], ["Ga", 0.5, 0.3333, 0.4269], ["Ga", 0.6667, 0.6667, 0.4269], ["Ga", 0.8333, 1.0, 0.4269], ["Ga", 0.6667, 0.1667, 0.4269], ["Ga", 0.8333, 0.5, 0.4269], ["Ga", 0.0, 0.8333, 0.4269], ["Ga", 1.0, 0.3333, 0.4269], ["N", 0.0, 0.5, 0.4134], ["N", 0.1667, 0.8333, 0.4134], ["N", 0.0, 0.0, 0.4134], ["N", 0.1667, 0.3333, 0.4134], ["N", 0.3333, 0.6667, 0.4134], ["N", 0.3333, 0.1667, 0.4134], ["N", 0.5, 0.5, 0.4134], ["N", 0.6667, 0.8333, 0.4134], ["N", 0.5, 0.0, 0.4134], ["N", 0.6667, 0.3333, 0.4134], ["N", 0.8333, 0.6667, 0.4134], ["N", 0.8333, 0.1667, 0.4134], ["Ga", 0.0, 0.5, 0.3722], ["Ga", 0.1667, 0.8333, 0.3722], ["Ga", 0.0, 0.0, 0.3722], ["Ga", 0.1667, 0.3333, 0.3722], ["Ga", 0.3333, 0.6667, 0.3722], ["Ga", 0.3333, 0.1667, 0.3722], ["Ga", 0.5, 0.5, 0.3722], ["Ga", 0.6667, 0.8333, 0.3722], ["Ga", 0.5, 0.0, 0.3722], ["Ga", 0.6667, 0.3333, 0.3722], ["Ga", 0.8333, 0.6667, 0.3722], ["Ga", 0.8333, 0.1667, 0.3722], ["N", 0.1667, 0.6667, 0.3587], ["N", 0.3333, 1.0, 0.3587], ["N", 0.1667, 0.1667, 0.3587], ["N", 0.3333, 0.5, 0.3587], ["N", 0.5, 0.8333, 0.3587], ["N", 0.5, 0.3333, 0.3587], ["N", 0.6667, 0.6667, 0.3587], ["N", 0.8333, 1.0, 0.3587], ["N", 0.6667, 0.1667, 0.3587], ["N", 0.8333, 0.5, 0.3587], ["N", 0.0, 0.8333, 0.3587], ["N", 1.0, 0.3333, 0.3587], ["H", 0.3333, 1.0, 0.3372], ["H", 0.1667, 0.1667, 0.3372], ["H", 0.3333, 0.5, 0.3372], ["H", 0.5, 0.8333, 0.3372], ["H", 0.6667, 0.6667, 0.3372], ["H", 0.6667, 0.1667, 0.3372], ["H", 0.8333, 0.5, 0.3372], ["H", 0.0, 0.8333, 0.3372], ["H", 1.0, 0.3333, 0.3372], ["Ga", 0.0018, 0.501, 0.9984], ["Ga", 0.1665, 0.8351, 0.0008], ["Ga", 0.9917, 0.9979, 0.9969], ["Ga", 0.1648, 0.3283, 0.0008], ["Ga", 0.3301, 0.6631, 0.0003], ["Ga", 0.3286, 0.1665, 0.0014], ["Ga", 0.494, 0.4938, 0.9959], ["Ga", 0.6639, 0.8248, 0.9983], ["Ga", 0.5034, 0.9921, 0.0029], ["Ga", 0.6602, 0.3281, 0.0087], ["Ga", 0.8313, 0.6654, 0.0069], ["Ga", 0.8359, 0.1714, 0.9978], ["N", 0.1634, 0.6662, 0.0138], ["N", 0.3366, 0.001, 0.0137], ["N", 0.1593, 0.1583, 0.0143], ["N", 0.3337, 0.4973, 0.0133], ["N", 0.499, 0.8234, 0.0145], ["N", 0.497, 0.334, 0.014], ["N", 0.6609, 0.6578, 0.0128], ["N", 0.827, 0.9993, 0.0122], ["N", 0.668, 0.1657, 0.0145], ["N", 0.8311, 0.4966, 0.0134], ["N", 0.9971, 0.8333, 0.0132], ["N", 0.999, 0.3352, 0.013], ["Ga", 0.1669, 0.6666, 0.0547], ["Ga", 0.3339, 0.0004, 0.0549], ["Ga", 0.1648, 0.1653, 0.0548], ["Ga", 0.3335, 0.4997, 0.0542], ["Ga", 0.4998, 0.8309, 0.0551], ["Ga", 0.4971, 0.3341, 0.0557], ["Ga", 0.6633, 0.6656, 0.0549], ["Ga", 0.8328, 0.0, 0.0536], ["Ga", 0.6676, 0.1644, 0.056], ["Ga", 0.8355, 0.5003, 0.0563], ["Ga", 0.0018, 0.8363, 0.0552], ["Ga", 0.9999, 0.3332, 0.0543], ["N", 0.0, 0.5, 0.0682], ["N", 0.1667, 0.8333, 0.0682], ["N", 0.0, 0.0, 0.0682], ["N", 0.1667, 0.3333, 0.0682], ["N", 0.3333, 0.6667, 0.0682], ["N", 0.3333, 0.1667, 0.0682], ["N", 0.5, 0.5, 0.0682], ["N", 0.6667, 0.8333, 0.0682], ["N", 0.5, 0.0, 0.0682], ["N", 0.6667, 0.3333, 0.0682], ["N", 0.8333, 0.6667, 0.0682], ["N", 0.8333, 0.1667, 0.0682], ["Ga", 0.0, 0.5, 0.1094], ["Ga", 0.1667, 0.8333, 0.1094], ["Ga", 0.0, 0.0, 0.1094], ["Ga", 0.1667, 0.3333, 0.1094], ["Ga", 0.3333, 0.6667, 0.1094], ["Ga", 0.3333, 0.1667, 0.1094], ["Ga", 0.5, 0.5, 0.1094], ["Ga", 0.6667, 0.8333, 0.1094], ["Ga", 0.5, 0.0, 0.1094], ["Ga", 0.6667, 0.3333, 0.1094], ["Ga", 0.8333, 0.6667, 0.1094], ["Ga", 0.8333, 0.1667, 0.1094], ["N", 0.1667, 0.6667, 0.1229], ["N", 0.3333, 1.0, 0.1229], ["N", 0.1667, 0.1667, 0.1229], ["N", 0.3333, 0.5, 0.1229], ["N", 0.5, 0.8333, 0.1229], ["N", 0.5, 0.3333, 0.1229], ["N", 0.6667, 0.6667, 0.1229], ["N", 0.8333, 1.0, 0.1229], ["N", 0.6667, 0.1667, 0.1229], ["N", 0.8333, 0.5, 0.1229], ["N", 0.0, 0.8333, 0.1229], ["N", 1.0, 0.3333, 0.1229], ["Ga", 0.1667, 0.6667, 0.1641], ["Ga", 0.3333, 1.0, 0.1641], ["Ga", 0.1667, 0.1667, 0.1641], ["Ga", 0.3333, 0.5, 0.1641], ["Ga", 0.5, 0.8333, 0.1641], ["Ga", 0.5, 0.3333, 0.1641], ["Ga", 0.6667, 0.6667, 0.1641], ["Ga", 0.8333, 1.0, 0.1641], ["Ga", 0.6667, 0.1667, 0.1641], ["Ga", 0.8333, 0.5, 0.1641], ["Ga", 0.0, 0.8333, 0.1641], ["Ga", 1.0, 0.3333, 0.1641], ["N", 0.0, 0.5, 0.1776], ["N", 0.1667, 0.8333, 0.1776], ["N", 0.0, 0.0, 0.1776], ["N", 0.1667, 0.3333, 0.1776], ["N", 0.3333, 0.6667, 0.1776], ["N", 0.3333, 0.1667, 0.1776], ["N", 0.5, 0.5, 0.1776], ["N", 0.6667, 0.8333, 0.1776], ["N", 0.5, 0.0, 0.1776], ["N", 0.6667, 0.3333, 0.1776], ["N", 0.8333, 0.6667, 0.1776], ["N", 0.8333, 0.1667, 0.1776], ["Ga", 0.0, 0.5, 0.2188], ["Ga", 0.1667, 0.8333, 0.2188], ["Ga", 0.0, 0.0, 0.2188], ["Ga", 0.1667, 0.3333, 0.2188], ["Ga", 0.3333, 0.6667, 0.2188], ["Ga", 0.3333, 0.1667, 0.2188], ["Ga", 0.5, 0.5, 0.2188], ["Ga", 0.6667, 0.8333, 0.2188], ["Ga", 0.5, 0.0, 0.2188], ["Ga", 0.6667, 0.3333, 0.2188], ["Ga", 0.8333, 0.6667, 0.2188], ["Ga", 0.8333, 0.1667, 0.2188], ["N", 0.1667, 0.6667, 0.2323], ["N", 0.3333, 1.0, 0.2323], ["N", 0.1667, 0.1667, 0.2323], ["N", 0.3333, 0.5, 0.2323], ["N", 0.5, 0.8333, 0.2323], ["N", 0.5, 0.3333, 0.2323], ["N", 0.6667, 0.6667, 0.2323], ["N", 0.8333, 1.0, 0.2323], ["N", 0.6667, 0.1667, 0.2323], ["N", 0.8333, 0.5, 0.2323], ["N", 0.0, 0.8333, 0.2323], ["N", 1.0, 0.3333, 0.2323], ["H", 0.3333, 1.0, 0.2538], ["H", 0.1667, 0.1667, 0.2538], ["H", 0.3333, 0.5, 0.2538], ["H", 0.5, 0.8333, 0.2538], ["H", 0.6667, 0.6667, 0.2538], ["H", 0.6667, 0.1667, 0.2538], ["H", 0.8333, 0.5, 0.2538], ["H", 0.0, 0.8333, 0.2538], ["H", 1.0, 0.3333, 0.2538], ["O", 0.151, 0.8482, 0.6294], ["Lu", 0.7949, 0.357, 0.9377], ["Lu", 0.8686, 0.9682, 0.789], ["O", 0.3464, 0.8674, 0.9148], ["Lu", 0.1517, 0.1432, 0.9375], ["O", 0.7408, 0.434, 0.8308], ["O", 0.056, 0.6126, 0.7398], ["Lu", 0.8311, 0.1366, 0.716], ["O", 0.2818, 0.7151, 0.7032], ["O", 0.5063, 0.5297, 0.6283], ["Lu", 0.4833, 0.3265, 0.9217], ["O", 0.0045, 0.537, 0.6667], ["O", 0.6715, 0.8047, 0.9601], ["O", 0.5463, 0.6045, 0.7441], ["Lu", 0.4898, 0.6852, 0.7878], ["O", 0.9953, 0.3287, 0.7349], ["O", 0.2792, 0.478, 0.7816], ["O", 0.7026, 0.8519, 0.6275], ["O", 0.6679, 0.8183, 0.8143], ["Lu", 0.7286, 0.6524, 0.8262], ["Lu", 0.4532, 0.6943, 0.7167], ["O", 0.147, 0.8847, 0.6871], ["O", 0.7042, 0.4905, 0.9227], ["O", 0.3045, 0.1079, 0.9121], ["Lu", 0.002, 0.7207, 0.7771], ["O", 0.5196, 0.3535, 0.7311], ["Lu", 0.4972, 0.0108, 0.7654], ["O", 0.4308, 0.2188, 0.7873], ["O", 0.6414, 0.8671, 0.9039], ["Lu", 0.0193, 0.1775, 0.658], ["O", 0.2881, 0.4784, 0.6969], ["Lu", 0.211, 0.8312, 0.7258], ["O", 0.4654, 0.5738, 0.9048], ["O", 0.8419, 0.9985, 0.681], ["Lu", 0.5671, 0.2073, 0.7126], ["O", 0.9795, 0.5193, 0.9604], ["Lu", 0.2282, 0.074, 0.7689], ["O", 0.1691, 0.2989, 0.9089], ["O", 0.6914, 0.1775, 0.7463], ["Lu", 0.2979, 0.8723, 0.8227], ["O", 0.1859, 0.3496, 0.6327], ["O", 0.2113, 0.5782, 0.9058], ["O", 0.365, 0.7194, 0.8163], ["Lu", 0.0004, 0.7184, 0.6605], ["O", 0.1681, 0.3136, 0.9633], ["Lu", 0.1016, 0.5037, 0.704], ["O", 0.7405, 0.648, 0.8724], ["Lu", 0.8195, 0.3343, 0.6635], ["O", 0.0932, 0.6859, 0.8146], ["Lu", 0.1629, 0.5426, 0.8113], ["Lu", 0.3058, 0.4836, 0.9369], ["Lu", 0.4492, 0.4056, 0.7693], ["O", 0.2519, 0.2592, 0.7462], ["O", 0.5767, 0.1969, 0.9279], ["O", 0.9684, 0.2924, 0.6829], ["Lu", 0.5192, 0.2331, 0.8279], ["O", 0.5508, 0.4953, 0.6806], ["O", 0.8811, 0.0133, 0.7433], ["Lu", 0.672, 0.6815, 0.914], ["O", 0.6616, 0.174, 0.8547], ["O", 0.9771, 0.9954, 0.959], ["Lu", 0.9795, 0.9452, 0.7088], ["O", 0.439, 0.8871, 0.8612], ["O", 0.6861, 0.3487, 0.6307], ["O", 0.3375, 0.1803, 0.9631], ["O", 0.5227, 0.975, 0.9653], ["O", 0.8348, 0.1671, 0.6322], ["Lu", 0.3753, 0.0199, 0.9456], ["Lu", 0.6895, 0.6981, 0.6578], ["O", 0.6703, 0.127, 0.6853], ["Lu", 0.0674, 0.3891, 0.8881], ["O", 0.3313, 0.1682, 0.6283], ["O", 0.1341, 0.1411, 0.6894], ["O", 0.0848, 0.1166, 0.7906], ["Lu", 0.5096, 0.3488, 0.6465], ["O", 0.5403, 0.5285, 0.8058], ["Lu", 0.7377, 0.4519, 0.8766], ["O", 0.5209, 0.0357, 0.8088], ["Lu", 0.4405, 0.0715, 0.8824], ["O", 0.0634, 0.8916, 0.7449], ["Lu", 0.8621, 0.4068, 0.7516], ["O", 0.8419, 0.7294, 0.6909], ["O", 0.9691, 0.3928, 0.789], ["Lu", 0.6472, 0.9685, 0.6555], ["O", 0.383, 0.0404, 0.7322], ["Lu", 0.423, 0.7512, 0.8926], ["O", 0.8181, 0.1902, 0.9594], ["O", 0.3152, 0.6788, 0.6285], ["Lu", 0.6291, 0.9751, 0.8357], ["Lu", 0.3327, 0.308, 0.7046], ["O", 0.4895, 0.999, 0.6327], ["O", 0.3, 0.6443, 0.9619], ["Lu", 0.3507, 0.5529, 0.6532], ["Lu", 0.687, 0.9815, 0.9419], ["O", 0.1793, 0.8528, 0.9626], ["O", 0.5245, 0.3068, 0.8769], ["O", 0.7998, 0.5572, 0.7603], ["O", 0.0546, 0.405, 0.8453], ["Lu", 0.0988, 0.2915, 0.7684], ["O", 0.8975, 0.7986, 0.8013], ["O", 0.772, 0.4031, 0.7054], ["O", 0.2602, 0.8971, 0.7788], ["O", 0.3373, 0.0599, 0.8452], ["Lu", 0.3157, 0.0045, 0.655], ["Lu", 0.1648, 0.6851, 0.9386], ["O", 0.4289, 0.1999, 0.6796], ["O", 0.8345, 0.6722, 0.6307], ["O", 0.5413, 0.7549, 0.6758], ["O", 0.4818, 0.4772, 0.9575], ["Lu", 0.6973, 0.5527, 0.7208], ["Lu", 0.8507, 0.3028, 0.8269], ["O", 0.8232, 0.1079, 0.8141], ["O", 0.4915, 0.8252, 0.7538], ["O", 0.8823, 0.3906, 0.8984]]}, "structure_after_r2scan": {"lattice_angstrom": [[9.567, 5.524, 0.0], [-9.567, 5.524, 0.0], [0.0, 0.0, 47.476]], "sites_fractional": [["Ga", 0.0043, 0.5048, 0.5851], ["Ga", 0.1675, 0.8383, 0.5917], ["Ga", 1.0, 0.0014, 0.5834], ["Ga", 0.174, 0.3421, 0.5937], ["Ga", 0.3353, 0.6733, 0.5912], ["Ga", 0.3348, 0.1676, 0.5903], ["Ga", 0.5024, 0.5092, 0.5895], ["Ga", 0.6703, 0.8355, 0.5903], ["Ga", 0.4991, 0.0002, 0.5938], ["Ga", 0.6725, 0.3347, 0.5918], ["Ga", 0.8332, 0.6697, 0.5925], ["Ga", 0.8332, 0.1686, 0.5933], ["N", 0.1672, 0.6731, 0.5767], ["N", 0.3352, 0.0012, 0.5773], ["N", 0.1679, 0.1717, 0.5777], ["N", 0.3333, 0.504, 0.5769], ["N", 0.5038, 0.8381, 0.5776], ["N", 0.5048, 0.3385, 0.5781], ["N", 0.6714, 0.6704, 0.5764], ["N", 0.836, 0.007, 0.5765], ["N", 0.6674, 0.1668, 0.5783], ["N", 0.8361, 0.5038, 0.5775], ["N", 0.9991, 0.8339, 0.5767], ["N", 0.0027, 0.3355, 0.5787], ["Ga", 0.1684, 0.6689, 0.5358], ["Ga", 0.3346, 1.0, 0.5368], ["Ga", 0.1688, 0.1695, 0.536], ["Ga", 0.3332, 0.5007, 0.5365], ["Ga", 0.5004, 0.8346, 0.5369], ["Ga", 0.5013, 0.3345, 0.5369], ["Ga", 0.6674, 0.6673, 0.5361], ["Ga", 0.8317, 0.0008, 0.5356], ["Ga", 0.6659, 0.1658, 0.5373], ["Ga", 0.8321, 0.5004, 0.5361], ["Ga", 0.9998, 0.8313, 0.5358], ["Ga", 0.0003, 0.3317, 0.5367], ["N", 0.0, 0.5, 0.5228], ["N", 0.1667, 0.8333, 0.5228], ["N", 0.0, 0.0, 0.5228], ["N", 0.1667, 0.3333, 0.5228], ["N", 0.3333, 0.6667, 0.5228], ["N", 0.3333, 0.1667, 0.5228], ["N", 0.5, 0.5, 0.5228], ["N", 0.6667, 0.8333, 0.5228], ["N", 0.5, 0.0, 0.5228], ["N", 0.6667, 0.3333, 0.5228], ["N", 0.8333, 0.6667, 0.5228], ["N", 0.8333, 0.1667, 0.5228], ["Ga", 0.0, 0.5, 0.4816], ["Ga", 0.1667, 0.8333, 0.4816], ["Ga", 0.0, 0.0, 0.4816], ["Ga", 0.1667, 0.3333, 0.4816], ["Ga", 0.3333, 0.6667, 0.4816], ["Ga", 0.3333, 0.1667, 0.4816], ["Ga", 0.5, 0.5, 0.4816], ["Ga", 0.6667, 0.8333, 0.4816], ["Ga", 0.5, 0.0, 0.4816], ["Ga", 0.6667, 0.3333, 0.4816], ["Ga", 0.8333, 0.6667, 0.4816], ["Ga", 0.8333, 0.1667, 0.4816], ["N", 0.1667, 0.6667, 0.4681], ["N", 0.3333, 1.0, 0.4681], ["N", 0.1667, 0.1667, 0.4681], ["N", 0.3333, 0.5, 0.4681], ["N", 0.5, 0.8333, 0.4681], ["N", 0.5, 0.3333, 0.4681], ["N", 0.6667, 0.6667, 0.4681], ["N", 0.8333, 1.0, 0.4681], ["N", 0.6667, 0.1667, 0.4681], ["N", 0.8333, 0.5, 0.4681], ["N", 0.0, 0.8333, 0.4681], ["N", 1.0, 0.3333, 0.4681], ["Ga", 0.1667, 0.6667, 0.4269], ["Ga", 0.3333, 1.0, 0.4269], ["Ga", 0.1667, 0.1667, 0.4269], ["Ga", 0.3333, 0.5, 0.4269], ["Ga", 0.5, 0.8333, 0.4269], ["Ga", 0.5, 0.3333, 0.4269], ["Ga", 0.6667, 0.6667, 0.4269], ["Ga", 0.8333, 1.0, 0.4269], ["Ga", 0.6667, 0.1667, 0.4269], ["Ga", 0.8333, 0.5, 0.4269], ["Ga", 0.0, 0.8333, 0.4269], ["Ga", 1.0, 0.3333, 0.4269], ["N", 0.0, 0.5, 0.4134], ["N", 0.1667, 0.8333, 0.4134], ["N", 0.0, 0.0, 0.4134], ["N", 0.1667, 0.3333, 0.4134], ["N", 0.3333, 0.6667, 0.4134], ["N", 0.3333, 0.1667, 0.4134], ["N", 0.5, 0.5, 0.4134], ["N", 0.6667, 0.8333, 0.4134], ["N", 0.5, 0.0, 0.4134], ["N", 0.6667, 0.3333, 0.4134], ["N", 0.8333, 0.6667, 0.4134], ["N", 0.8333, 0.1667, 0.4134], ["Ga", 0.0, 0.5, 0.3722], ["Ga", 0.1667, 0.8333, 0.3722], ["Ga", 0.0, 0.0, 0.3722], ["Ga", 0.1667, 0.3333, 0.3722], ["Ga", 0.3333, 0.6667, 0.3722], ["Ga", 0.3333, 0.1667, 0.3722], ["Ga", 0.5, 0.5, 0.3722], ["Ga", 0.6667, 0.8333, 0.3722], ["Ga", 0.5, 0.0, 0.3722], ["Ga", 0.6667, 0.3333, 0.3722], ["Ga", 0.8333, 0.6667, 0.3722], ["Ga", 0.8333, 0.1667, 0.3722], ["N", 0.1667, 0.6667, 0.3587], ["N", 0.3333, 1.0, 0.3587], ["N", 0.1667, 0.1667, 0.3587], ["N", 0.3333, 0.5, 0.3587], ["N", 0.5, 0.8333, 0.3587], ["N", 0.5, 0.3333, 0.3587], ["N", 0.6667, 0.6667, 0.3587], ["N", 0.8333, 1.0, 0.3587], ["N", 0.6667, 0.1667, 0.3587], ["N", 0.8333, 0.5, 0.3587], ["N", 0.0, 0.8333, 0.3587], ["N", 1.0, 0.3333, 0.3587], ["H", 0.3333, 1.0, 0.3372], ["H", 0.1667, 0.1667, 0.3372], ["H", 0.3333, 0.5, 0.3372], ["H", 0.5, 0.8333, 0.3372], ["H", 0.6667, 0.6667, 0.3372], ["H", 0.6667, 0.1667, 0.3372], ["H", 0.8333, 0.5, 0.3372], ["H", 0.0, 0.8333, 0.3372], ["H", 1.0, 0.3333, 0.3372], ["Ga", 0.0037, 0.503, 0.9981], ["Ga", 0.1699, 0.8361, 0.9997], ["Ga", 0.9895, 0.0005, 0.9959], ["Ga", 0.1664, 0.3288, 0.0], ["Ga", 0.3303, 0.6621, 0.0004], ["Ga", 0.3281, 0.1631, 0.0017], ["Ga", 0.496, 0.4922, 0.9966], ["Ga", 0.6615, 0.8211, 0.9996], ["Ga", 0.51, 0.992, 0.0014], ["Ga", 0.6605, 0.3281, 0.0078], ["Ga", 0.8315, 0.6661, 0.0056], ["Ga", 0.8373, 0.1753, 0.9982], ["N", 0.1646, 0.6673, 0.0138], ["N", 0.3408, 0.9993, 0.0136], ["N", 0.158, 0.1574, 0.014], ["N", 0.3346, 0.4968, 0.0133], ["N", 0.4983, 0.8225, 0.0148], ["N", 0.4964, 0.3311, 0.0144], ["N", 0.6613, 0.6556, 0.0141], ["N", 0.8268, 0.0002, 0.0123], ["N", 0.6694, 0.1668, 0.0147], ["N", 0.8319, 0.4974, 0.0132], ["N", 0.9985, 0.8355, 0.0119], ["N", 0.0022, 0.3378, 0.013], ["Ga", 0.167, 0.6669, 0.0544], ["Ga", 0.3348, 1.0, 0.0544], ["Ga", 0.1643, 0.1653, 0.0544], ["Ga", 0.3335, 0.4996, 0.054], ["Ga", 0.4995, 0.8311, 0.055], ["Ga", 0.4974, 0.3338, 0.0554], ["Ga", 0.6638, 0.6651, 0.055], ["Ga", 0.833, 0.0004, 0.0534], ["Ga", 0.6674, 0.1645, 0.0557], ["Ga", 0.8354, 0.5004, 0.0557], ["Ga", 0.002, 0.8367, 0.0543], ["Ga", 0.0007, 0.3339, 0.0539], ["N", 0.0, 0.5, 0.0682], ["N", 0.1667, 0.8333, 0.0682], ["N", 0.0, 0.0, 0.0682], ["N", 0.1667, 0.3333, 0.0682], ["N", 0.3333, 0.6667, 0.0682], ["N", 0.3333, 0.1667, 0.0682], ["N", 0.5, 0.5, 0.0682], ["N", 0.6667, 0.8333, 0.0682], ["N", 0.5, 0.0, 0.0682], ["N", 0.6667, 0.3333, 0.0682], ["N", 0.8333, 0.6667, 0.0682], ["N", 0.8333, 0.1667, 0.0682], ["Ga", 0.0, 0.5, 0.1094], ["Ga", 0.1667, 0.8333, 0.1094], ["Ga", 0.0, 0.0, 0.1094], ["Ga", 0.1667, 0.3333, 0.1094], ["Ga", 0.3333, 0.6667, 0.1094], ["Ga", 0.3333, 0.1667, 0.1094], ["Ga", 0.5, 0.5, 0.1094], ["Ga", 0.6667, 0.8333, 0.1094], ["Ga", 0.5, 0.0, 0.1094], ["Ga", 0.6667, 0.3333, 0.1094], ["Ga", 0.8333, 0.6667, 0.1094], ["Ga", 0.8333, 0.1667, 0.1094], ["N", 0.1667, 0.6667, 0.1229], ["N", 0.3333, 1.0, 0.1229], ["N", 0.1667, 0.1667, 0.1229], ["N", 0.3333, 0.5, 0.1229], ["N", 0.5, 0.8333, 0.1229], ["N", 0.5, 0.3333, 0.1229], ["N", 0.6667, 0.6667, 0.1229], ["N", 0.8333, 1.0, 0.1229], ["N", 0.6667, 0.1667, 0.1229], ["N", 0.8333, 0.5, 0.1229], ["N", 0.0, 0.8333, 0.1229], ["N", 1.0, 0.3333, 0.1229], ["Ga", 0.1667, 0.6667, 0.1641], ["Ga", 0.3333, 1.0, 0.1641], ["Ga", 0.1667, 0.1667, 0.1641], ["Ga", 0.3333, 0.5, 0.1641], ["Ga", 0.5, 0.8333, 0.1641], ["Ga", 0.5, 0.3333, 0.1641], ["Ga", 0.6667, 0.6667, 0.1641], ["Ga", 0.8333, 1.0, 0.1641], ["Ga", 0.6667, 0.1667, 0.1641], ["Ga", 0.8333, 0.5, 0.1641], ["Ga", 0.0, 0.8333, 0.1641], ["Ga", 1.0, 0.3333, 0.1641], ["N", 0.0, 0.5, 0.1776], ["N", 0.1667, 0.8333, 0.1776], ["N", 0.0, 0.0, 0.1776], ["N", 0.1667, 0.3333, 0.1776], ["N", 0.3333, 0.6667, 0.1776], ["N", 0.3333, 0.1667, 0.1776], ["N", 0.5, 0.5, 0.1776], ["N", 0.6667, 0.8333, 0.1776], ["N", 0.5, 0.0, 0.1776], ["N", 0.6667, 0.3333, 0.1776], ["N", 0.8333, 0.6667, 0.1776], ["N", 0.8333, 0.1667, 0.1776], ["Ga", 0.0, 0.5, 0.2188], ["Ga", 0.1667, 0.8333, 0.2188], ["Ga", 0.0, 0.0, 0.2188], ["Ga", 0.1667, 0.3333, 0.2188], ["Ga", 0.3333, 0.6667, 0.2188], ["Ga", 0.3333, 0.1667, 0.2188], ["Ga", 0.5, 0.5, 0.2188], ["Ga", 0.6667, 0.8333, 0.2188], ["Ga", 0.5, 0.0, 0.2188], ["Ga", 0.6667, 0.3333, 0.2188], ["Ga", 0.8333, 0.6667, 0.2188], ["Ga", 0.8333, 0.1667, 0.2188], ["N", 0.1667, 0.6667, 0.2323], ["N", 0.3333, 1.0, 0.2323], ["N", 0.1667, 0.1667, 0.2323], ["N", 0.3333, 0.5, 0.2323], ["N", 0.5, 0.8333, 0.2323], ["N", 0.5, 0.3333, 0.2323], ["N", 0.6667, 0.6667, 0.2323], ["N", 0.8333, 1.0, 0.2323], ["N", 0.6667, 0.1667, 0.2323], ["N", 0.8333, 0.5, 0.2323], ["N", 0.0, 0.8333, 0.2323], ["N", 1.0, 0.3333, 0.2323], ["H", 0.3333, 1.0, 0.2538], ["H", 0.1667, 0.1667, 0.2538], ["H", 0.3333, 0.5, 0.2538], ["H", 0.5, 0.8333, 0.2538], ["H", 0.6667, 0.6667, 0.2538], ["H", 0.6667, 0.1667, 0.2538], ["H", 0.8333, 0.5, 0.2538], ["H", 0.0, 0.8333, 0.2538], ["H", 1.0, 0.3333, 0.2538], ["O", 0.1516, 0.8542, 0.629], ["Lu", 0.8068, 0.3617, 0.9368], ["Lu", 0.8829, 0.9642, 0.7886], ["O", 0.3582, 0.8694, 0.915], ["Lu", 0.1627, 0.143, 0.9371], ["O", 0.7529, 0.4278, 0.8287], ["O", 0.0673, 0.6091, 0.7394], ["Lu", 0.8372, 0.1337, 0.7164], ["O", 0.2878, 0.7097, 0.7011], ["O", 0.5069, 0.5289, 0.6279], ["Lu", 0.4932, 0.3363, 0.918], ["O", 0.0102, 0.5351, 0.6654], ["O", 0.6763, 0.7925, 0.9626], ["O", 0.5566, 0.6039, 0.7437], ["Lu", 0.5043, 0.685, 0.7865], ["O", 0.0014, 0.3253, 0.7343], ["O", 0.2903, 0.4746, 0.7804], ["O", 0.7085, 0.8521, 0.6271], ["O", 0.6833, 0.8166, 0.8125], ["Lu", 0.7438, 0.6414, 0.8232], ["Lu", 0.4576, 0.6872, 0.716], ["O", 0.1544, 0.883, 0.6867], ["O", 0.7223, 0.4972, 0.92], ["O", 0.3208, 0.1121, 0.9117], ["Lu", 0.0197, 0.7191, 0.7767], ["O", 0.5266, 0.3536, 0.7303], ["Lu", 0.5052, 0.0059, 0.7651], ["O", 0.4382, 0.214, 0.7864], ["O", 0.6728, 0.8722, 0.9054], ["Lu", 0.0216, 0.1734, 0.6576], ["O", 0.2928, 0.4734, 0.6965], ["Lu", 0.2223, 0.8275, 0.7248], ["O", 0.4878, 0.5727, 0.9052], ["O", 0.8456, 0.9931, 0.6804], ["Lu", 0.5741, 0.2061, 0.7128], ["O", 0.9856, 0.5285, 0.9604], ["Lu", 0.2351, 0.069, 0.7687], ["O", 0.2021, 0.3072, 0.9088], ["O", 0.6997, 0.1749, 0.746], ["Lu", 0.3086, 0.8672, 0.8225], ["O", 0.1859, 0.3489, 0.6321], ["O", 0.2336, 0.5829, 0.9058], ["O", 0.3813, 0.7215, 0.8153], ["Lu", 0.0047, 0.7164, 0.6606], ["O", 0.1745, 0.3149, 0.9626], ["Lu", 0.1061, 0.5002, 0.7036], ["O", 0.7592, 0.6415, 0.8692], ["Lu", 0.8239, 0.3336, 0.6641], ["O", 0.1074, 0.6813, 0.8149], ["Lu", 0.1794, 0.5397, 0.8109], ["Lu", 0.3246, 0.4884, 0.9379], ["Lu", 0.4535, 0.4006, 0.7688], ["O", 0.2561, 0.2513, 0.7453], ["O", 0.5887, 0.2125, 0.9296], ["O", 0.9729, 0.2893, 0.6824], ["Lu", 0.5313, 0.2277, 0.8259], ["O", 0.56, 0.5003, 0.6803], ["O", 0.8961, 0.0156, 0.7428], ["Lu", 0.6992, 0.6813, 0.909], ["O", 0.6792, 0.1742, 0.8551], ["O", 0.9635, 0.0091, 0.9574], ["Lu", 0.9898, 0.9438, 0.7085], ["O", 0.461, 0.8866, 0.8622], ["O", 0.6912, 0.3475, 0.6303], ["O", 0.3284, 0.1641, 0.964], ["O", 0.5491, 0.9811, 0.9646], ["O", 0.8372, 0.1644, 0.6317], ["Lu", 0.3965, 0.0276, 0.9452], ["Lu", 0.6968, 0.7013, 0.6587], ["O", 0.6767, 0.1265, 0.6851], ["Lu", 0.0912, 0.3917, 0.8878], ["O", 0.3384, 0.1724, 0.6282], ["O", 0.1415, 0.1371, 0.6875], ["O", 0.0962, 0.1153, 0.7907], ["Lu", 0.518, 0.3521, 0.647], ["O", 0.5504, 0.527, 0.8043], ["Lu", 0.7545, 0.4417, 0.8742], ["O", 0.5351, 0.0368, 0.8085], ["Lu", 0.4574, 0.072, 0.8815], ["O", 0.0732, 0.887, 0.7442], ["Lu", 0.8712, 0.4044, 0.7521], ["O", 0.851, 0.7291, 0.6906], ["O", 0.9839, 0.3905, 0.7888], ["Lu", 0.6524, 0.9685, 0.6558], ["O", 0.3923, 0.0365, 0.7317], ["Lu", 0.4493, 0.7614, 0.8951], ["O", 0.8306, 0.2015, 0.9603], ["O", 0.3119, 0.6747, 0.628], ["Lu", 0.6428, 0.9703, 0.8346], ["Lu", 0.3364, 0.3043, 0.7042], ["O", 0.4916, 0.9972, 0.6325], ["O", 0.304, 0.6433, 0.9623], ["Lu", 0.353, 0.5531, 0.6531], ["Lu", 0.7337, 0.9818, 0.9441], ["O", 0.1916, 0.8552, 0.9618], ["O", 0.5396, 0.3062, 0.8752], ["O", 0.8108, 0.5561, 0.7605], ["O", 0.0722, 0.4014, 0.8451], ["Lu", 0.1052, 0.2865, 0.7679], ["O", 0.9159, 0.7975, 0.8008], ["O", 0.781, 0.4032, 0.7054], ["O", 0.2699, 0.8931, 0.7788], ["O", 0.3519, 0.0562, 0.845], ["Lu", 0.32, 0.007, 0.6553], ["Lu", 0.1748, 0.6875, 0.9373], ["O", 0.4371, 0.2003, 0.6793], ["O", 0.8374, 0.6703, 0.6305], ["O", 0.5441, 0.7549, 0.6749], ["O", 0.4865, 0.4657, 0.9588], ["Lu", 0.7071, 0.553, 0.7213], ["Lu", 0.8678, 0.298, 0.8267], ["O", 0.8385, 0.1051, 0.8136], ["O", 0.4962, 0.8211, 0.7522], ["O", 0.9041, 0.3918, 0.8982]]}, "definitions": "The barrier for holes is the channel's valence edge less the insulator's, and that for electrons is the insulator's conduction edge less the channel's. By our own rule, the glass's valence edge passes over one filled level for every 20 anions, which in oxides usually puts it 0.2 to 0.7 eV under the highest, and with nitrogen can put it further. Its conduction edge passes over up to as many empty levels that are spread over fewer than ten atoms.", "run_times": ["r²SCAN and HSE06 on the channel's crystal (4 atoms): 11 s on 16 vCPUs (Intel Xeon).", "melt, quench and vibrations of the glass with PET-MAD, 6 runs (100 atoms): 776 to 1,995 s each on 4 vCPUs (AMD EPYC, Intel Xeon).", "r²SCAN relaxation of the glass in the DFT code, 6 runs (100 atoms): 135 to 831 s each on 16 vCPUs (AMD EPYC).", "levels of the glass in the DFT code, once with HSE06 and twice with dielectric-dependent PBE0, 6 runs (100 atoms): 531 to 915 s each on 16 vCPUs (AMD EPYC, Intel Xeon).", "melt and quench of the insulator on the channel with PET-MAD, 10 runs (282 atoms): 927 to 1,490 s each on 16 vCPUs (AMD EPYC, Intel Xeon).", "r²SCAN relaxation of the stack in the DFT code, 10 runs (372 atoms): 522 to 784 s each on 16 vCPUs (AMD EPYC, Intel Xeon)."]}